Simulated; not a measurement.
{"formula": "RbHgPd2F8", "space_group": "P-1", "property": "refractive index and optical absorption", "method": {"name": "r²SCAN by independent particles, moved to HSE06's gap, without excitons, local fields, phonons or spin–orbit coupling", "program": "dft", "known_error": "We have no test on magnets, and in our tests on 54 other crystals with direct gaps over 1.2 eV, it missed the refractive index measured below the gap by 3% on average."}, "notes": ["Spin–orbit coupling, which is left out, may change the gap and this spectrum.", "The onsets share the error of HSE06's gap. We have no test on such magnets, and in our tests on 44 magnetic insulators of 3d metals HSE06 missed the measured gap by 0.7 eV on average.", "Coordinates of k are in the reciprocal axes of the conventional cell.", "The remaining notes are on the crystal's structure and ground state.", "r²SCAN can choose the wrong magnetic order, or give one to a crystal that really has none."], "caution": "Some of these results are doubtful; see the notes after them.", "values": {"refractive_index_at_long_wavelengths": 2.44, "electronic_permittivity": 5.96, "refractive_index_at_589_nm": 1.63, "refractive_index_at_589_nm_by_polarisation": {"at 8° from c": 1.22, "at 34° from a": 1.71, "at 42° from b": 1.89}, "birefringence_at_long_wavelengths": 1.691, "birefringence_at_589_nm": 0.67, "abbe_number": null, "onset_of_direct_absorption_at_1_per_μm_eV": 0.66, "onset_above_band_gap_eV": 0.07, "onset_of_direct_absorption_at_10_per_μm_eV": 0.68, "direct_absorption_at_589_nm_per_μm": 0, "efficiency_of_an_ideal_solar_cell_0.5_μm_thick_by_direct_absorption_percent": 11.0}, "structure": {"cell": {"a": 4.374, "b": 5.255, "c": 8.796, "alpha": 84.27, "beta": 88.8, "gamma": 81.29}, "sites": [["Rb", "1a", 0, 0, 0], ["Hg", "1b", 0, 0, 0.5], ["Pd", "2i", 0.4907, 0.5014, 0.2918], ["F", "2i", 0.1018, 0.7393, 0.3111], ["F", "2i", 0.125, 0.7396, 0.7282], ["F", "2i", 0.4157, 0.279, 0.4793], ["F", "2i", 0.4367, 0.2991, 0.8962]], "relaxed_in": "r²SCAN", "starting_structure": "a calculated one from the Alexandria database"}, "ground_state": {"method": "r²SCAN", "program": "dft", "energy_above_hull_meV_per_atom": 82, "magnetic_order": "ferromagnetic", "kind_of_order_is_decided_in_this_method": false}, "notes_on_the_results": {"notes": ["Every transition is moved up by 0.40 eV, which makes the least direct gap 0.66 eV, as in HSE06. The band gap in HSE06 is 0.59 eV, and without phonons nothing is absorbed between the two.", "The transition across r²SCAN's least direct gap, at the zone-boundary point k = (0.5, 0, 0.5), is weak: its Kane energy 2|p|²/m is 0.05 eV, as a mean over polarisations. No transition at that point up to 3.0 eV higher has a mean Kane energy of 1 eV. But absorption is strong just above that gap, so the transition across the least direct gap doesn't describe the edge.", "Some polarisation reaches 1 per μm at 0.66 eV, and at 1.23 eV all of them do, a spread of 0.57 eV. The first polarisation lies at 4° from c and the last at 36° from b, 74° apart. In between, the strongest absorption falls back to 0.00 per μm, at 1.00 eV.", "Up to 8 eV, the mean ε₂, smoothed by 0.1 eV, has 5 peaks, of which the lowest in energy and the most prominent are 10 at 0.7 eV, 2.6 at 1.3 eV, 1.0 at 3.1 eV and 4.7 at 6.2 eV.", "The mean index rises by 0.2712 from 656 to 486 nm, for an Abbe number of 2.3, which doesn't count, since the crystal absorbs at or near those wavelengths.", "Sunlight (AM1.5G) offers 62.6 mA/cm² above the band gap of 0.59 eV, of which a film 500 nm thick on a mirror, with no reflection at its front, absorbs 38.5 by direct transitions. With only the radiative loss of a perfect absorber with that gap, a film's efficiency would be 11.0%. That is as uncertain as the absorption near the edge.", "The shift exceeds the gap that it corrects, so the strength of the absorption near the edge is uncertain. Where that absorption is strong, the index is uncertain too, even at long wavelengths. In a magnet one shift for all transitions is crude, and those within an ion's own shell, which colour many such crystals, are missing. If p, d or f levels of Hg form a band edge, spin–orbit coupling mixes them, which can brighten a weak or forbidden transition, though not one that parity forbids, and can shrink the spread between polarisations.", "The remaining notes are on the crystal's structure and ground state.", "The magnetic order is undecided, since the lowest states are too close to rank with confidence.", "The gap depends on the order: in r²SCAN and on the same k-points, another state, with opposed spins and no net moment, has a gap that is 0.07 eV wider.", "In r²SCAN, a gap as narrow as this crystal's is often half the real one, or less."]}, "run_times": {"this_property": ["HSE06 single point with band energies, 3 runs (12 atoms, 40 k-points, spin-polarised): from 35 s (bands at 7 k-points) to 86 s (bands at 5 k-points) on 16 vCPUs (Intel Xeon), summing to 2.9 min.", "PBEsol+U single point, 2 runs (12 atoms, 18 k-points, spin-polarised): 10 to 11 s each on 4 vCPUs (Intel Xeon).", "PBEsol+U search for the lowest filling of the orbitals (12 atoms, 18 k-points, spin-polarised, light settings): 36 s on 4 vCPUs (Intel Xeon).", "r²SCAN single point with independent-particle optics (12 atoms, 216 k-points, 112 bands, k·p interpolation between the k-points, spin-polarised): 75 s on 16 vCPUs (Intel Xeon).", "r²SCAN single point with independent-particle optics (12 atoms, 216 k-points, 1 k-point for the optics, 25 empty bands, spin-polarised): 22 s on 16 vCPUs (AMD EPYC).", "Together these used 76 vCPU-minutes."]}}